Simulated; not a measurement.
{"formula": "ZnVAs2O7", "space_group": "P2_1/c", "property": "band gap", "method": {"name": "HSE06, without phonons or spin–orbit coupling", "program": "dft", "known_error": "In our tests on seven magnetic oxides of Ti or V, HSE06's gap was 0.9 to 2.2 eV wider than the measured one."}, "notes": ["The least direct gap is taken within one spin.", "HSE06's band edges were sought on its k-mesh, at points where the ground state's bands lie at or near their edges, and where its own levels pointed to a narrower gap. So a place that symmetry doesn't fix is usually taken from those bands, and is only rough.", "Excitations within a partly filled d shell can absorb light far below this gap.", "Coordinates of k are in the reciprocal axes of the conventional cell.", "The remaining notes are on the crystal's structure and ground state.", "r²SCAN+U can choose the wrong magnetic order, or give one to a crystal that really has none.", "A U can give moments to a compound with one d electron that really has none, as it does the metal SrVO₃, and VO₂, whose ions really pair."], "caution": "The crystal's structure or ground state is in some doubt; see the notes after the results.", "structure": {"cell": {"a": 7.893, "b": 7.854, "c": 10.849, "beta": 122.56}, "sites": [["Zn", "4e", 0.2397, 0.0502, 0.1026], ["V", "4e", 0.3048, 0.0617, 0.7106], ["As", "4e", 0.0373, 0.7079, 0.7331], ["As", "4e", 0.449, 0.6945, 0.03], ["O", "4e", 0.0328, 0.5496, 0.6262], ["O", "4e", 0.1429, 0.6175, 0.2134], ["O", "4e", 0.1962, 0.2202, 0.8023], ["O", "4e", 0.1738, 0.6622, 0.9179], ["O", "4e", 0.2418, 0.2011, 0.5795], ["O", "4e", 0.4455, 0.6, 0.6066], ["O", "4e", 0.4838, 0.5776, 0.18]], "relaxed_in": "r²SCAN+U (U = 1 eV on V)", "starting_structure": "a calculated one from the Materials Project"}, "values": {"band_gap_eV": 3.59, "gap_type": "indirect", "valence_top_at": "near k = (0.33, 0.33, −0.5)", "conduction_bottom_at": "Γ", "least_direct_gap_eV": 3.64, "least_direct_gap_at": "near k = (0.33, 0, −0.5)", "sizes_of_the_largest_moments_within_atomic_spheres_μB": {"V": 0.72}}, "ground_state": {"method": "r²SCAN+U", "program": "dft", "energy_above_hull_meV_per_atom": 60, "band_gap_eV": 2.09, "magnetic_order": "ferromagnetic", "kind_of_order_is_decided_in_this_method": false}, "notes_on_the_results": {"notes": ["Both edges belong to the majority spin.", "The remaining notes are on the crystal's structure and ground state.", "The magnetic order is undecided, since the lowest states are too close to rank with confidence."]}, "run_times": {"this_property": ["HSE06 single point with band energies (44 atoms, 18 k-points, bands at 6 k-points, spin-polarised): 82 s on 32 vCPUs (AMD EPYC)."]}}